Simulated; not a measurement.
{"formula": "Sr3Rh4As4", "space_group": "Pmmm", "property": "relaxed structure and formation energy", "method": {"name": "r²SCAN", "program": "dft", "known_error": "On compounds other than oxides and halides in our tests, it missed measured formation enthalpies by 0.06 eV per atom and volumes by 1.6% on average. Its competing phases and elements may have used any of our builds. Put on one zero, their energies agreed within 0.13 meV per atom in nine of ten, but about one magnetic run in fifty ended in another state."}, "notes": ["A learned potential took the relaxation's first steps, and DFT finished it. No distortion of lower symmetry was looked for, except any that an order of spins or orbitals brings, so the crystal may be unstable against one.", "The hull is built from a list of measured and predicted phases of these elements, in the same method. Most of those were relaxed by a learned potential and then loosely by DFT, which in a few left the potential's cell as it was.", "In our tests the cohesive energies of 22 transition metals missed by 0.4 eV per atom on average, and a compound carries its elements' errors in proportion.", "The states at the Fermi level are averaged over about 0.1 eV.", "A label such as Sr1 counts that element's sites, in the structure's order.", "The formation energy is relative to fcc Sr (ferromagnetic in r²SCAN, unlike the real metal; the moments lower that metal by about 8 meV per Sr atom), fcc Rh and black As (not its usual form).", "Our list of phases has no other structure of this formula, so none was compared."], "values": {"formation_energy_eV_per_atom": -0.893, "energy_above_hull_meV_per_atom": 56, "cohesive_energy_eV_per_atom": 4.4, "band_gap_eV": 0.0, "states_at_fermi_level_per_eV_per_atom": 0.45, "unenhanced_sommerfeld_coefficient_mJ_per_K2_per_mol_of_atoms": 1.07, "density_g_per_cm3": 7.09, "volume_Å3_per_atom": 20.74, "magnetic_order": "none", "dimensions_of_bonding": 3, "is_polar": false, "nearest_neighbours_Å": {"Rh–As": 2.37, "Sr–As": 3.19, "Sr–Rh": 3.25}, "neighbours": {"Sr1": "4 Rh at 3.25 Å and 8 As at 3.28 Å", "Sr2": "6 As (4 at 3.19 and 2 at 3.27 Å) and 8 Rh (6 at 3.29 and 2 at 3.33 Å) [SrAs₆ trigonal prism]", "Rh1": "4 As at 2.60 Å, 4 Rh at 3.00 Å and 4 Sr at 3.29 Å", "Rh2": "4 As at 2.55 Å and 4 Rh at 3.00 Å", "Rh3": "3 As (2 at 2.37 and 1 at 2.44 Å) and 6 Sr (2 at 3.25 and 4 at 3.29 Å) [RhAs₃ trigonal plane]", "As1": "5 Rh (1 at 2.44, 2 at 2.55 and 2 at 2.60 Å) and 4 Sr at 3.19 Å", "As2": "2 Rh at 2.37 Å (124° apart), 1 As at 2.65 Å and 6 Sr (2 at 3.27 and 4 at 3.28 Å)"}, "lowest_mixture_of_other_formulas": [{"formula": "SrRhAs", "space_group": "P2_13", "share_of_atoms": 0.545, "formation_energy_eV_per_atom": -0.998, "structure_is_from": "OQMD"}, {"formula": "SrRh2As2", "space_group": "I4/mmm", "share_of_atoms": 0.455, "formation_energy_eV_per_atom": -0.89, "structure_is_from": "the Materials Project"}], "energy_above_that_mixture_meV_per_atom": 56}, "structure": {"cell": {"a": 4.188, "b": 4.305, "c": 12.649}, "sites": [["Sr", "1a", 0, 0, 0], ["Sr", "2s", 0.5, 0, 0.2994], ["Rh", "1c", 0, 0, 0.5], ["Rh", "1h", 0.5, 0.5, 0.5], ["Rh", "2r", 0, 0.5, 0.1925], ["As", "2r", 0, 0.5, 0.3853], ["As", "2t", 0.5, 0.5, 0.1047]], "relaxed_in": "r²SCAN", "before_relaxation": {"source": "a calculated one from the Open Quantum Materials Database", "space_group": "Pmmm", "cell": {"a": 4.237, "b": 4.309, "c": 12.688}, "sites": [["Sr", "1a", 0, 0, 0], ["Sr", "2s", 0.5, 0, 0.2988], ["Rh", "1c", 0, 0, 0.5], ["Rh", "1h", 0.5, 0.5, 0.5], ["Rh", "2r", 0, 0.5, 0.1919], ["As", "2r", 0, 0.5, 0.3851], ["As", "2t", 0.5, 0.5, 0.1034]]}}, "notes_on_the_results": {"notes": ["Through its 8 As, Sr1 shares faces with 4 Sr, edges with 8 Sr and 4 Rh, and corners with 8 Sr and 8 Rh. Through its 6 As, Sr2 shares faces with 2 Sr, edges with 4 Sr and 8 Rh, and corners with 8 Sr (Sr–As–Sr 137 to 140°) and 8 Rh. Through their 4 As, Rh1 and Rh2 each share edges with 4 Sr and 6 Rh, and corners with 8 Sr and 4 Rh (Rh–As–Rh 124 to 125°). Through its 3 As, Rh3 shares edges with 6 Sr, and corners with 4 Sr and 6 Rh (Rh–As–Rh 124 to 125°).", "No lower state came from starting with parallel or opposed spins."]}, "run_times": {"relaxation_and_ground_state": ["The learned potential PET-MAD, first guess at the structure, which DFT may not use (11 atoms): 9 s on 4 vCPUs (Intel Xeon).", "r²SCAN single point, 10 runs (11 atoms): from 13 s (36 k-points, spin-polarised) to 38 s (144 k-points, spin-polarised, light settings) on 4 vCPUs (AMD EPYC), summing to 4.4 min.", "r²SCAN single point, 2 runs (22 atoms, 72 k-points, spin-polarised, light settings): 17 to 18 s each on 16 vCPUs (AMD EPYC).", "r²SCAN relaxation, 2 runs (11 atoms): 13 s (168 k-points, 5 steps) and 15 s (378 k-points, 4 steps) on 16 vCPUs (AMD EPYC).", "r²SCAN single point with band energies (11 atoms, 196 k-points, bands at 207 k-points): 17 s on 16 vCPUs (Intel Xeon).", "Together these used 39 vCPU-minutes."]}}